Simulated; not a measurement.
{"formula": "K2Ta4O11", "space_group": "R-3c", "property": "effective masses", "method": {"name": "r²SCAN without spin–orbit coupling or phonons, as the bare bands' conductivity masses, averaged over each edge's carriers at 300 K", "program": "The DFT code and BoltzTraP2 26.3.1", "known_error": "In our tests against HSE06 with spin–orbit coupling, r²SCAN's mean masses were 8% off for the electrons of 12 semiconductors and 13% off for the holes of nine, which were mostly too light."}, "notes": ["A carrier's mass is the harmonic mean over directions.", "The distance to the next band is the least at one k-point, among the states within 0.1 eV of the edge.", "Spin–orbit coupling on its heavy atoms can change the masses markedly.", "Coordinates of k are in the reciprocal axes of the conventional cell.", "The remaining notes are on the crystal's structure and ground state.", "In a wide-gap oxide of Ti, V, Nb, Ta, Mo or W, the gap in r²SCAN is typically 0 to 15% below the measured edge of absorption, by our tests.", "With spin–orbit coupling a gap in r²SCAN is usually too narrow, so it needn't be nearer the real one than the gap without."], "caution": "The crystal's structure or ground state is in some doubt; see the notes after the results.", "structure": {"cell": {"a": 6.284, "c": 36.95}, "sites": [["K", "12c", 0, 0, 0.174], ["Ta", "6b", 0, 0, 0], ["Ta", "18e", 0.3653, 0, 0.25], ["O", "12c", 0, 0, 0.0936], ["O", "18e", 0.7551, 0, 0.25], ["O", "36f", 0.0387, 0.2717, 0.5316]], "relaxed_in": "r²SCAN", "starting_structure": "a calculated one from the Materials Project"}, "values": {"electron_mass_mₑ": 1.6, "electron_masses_by_direction_mₑ": {"in the ab plane": 2.0, "along c": 1.2}, "electron_density_of_states_mass_mₑ": 5.7, "effective_density_of_conduction_states_at_300_K_per_cm3": 3.4e+20, "conduction_bottom_at": "zone-boundary point k = (0, 0.5, 1)", "distance_to_the_next_conduction_band_eV": 0.05, "hole_mass_mₑ": 2.8, "hole_masses_by_direction_mₑ": {"in the ab plane": 2.3, "along c": 5.1}, "hole_density_of_states_mass_mₑ": 4.4, "effective_density_of_valence_states_at_300_K_per_cm3": 2.3e+20, "valence_top_at": "Γ", "distance_to_the_next_valence_band_eV": 0.0}, "ground_state": {"method": "r²SCAN", "program": "dft", "energy_above_hull_meV_per_atom": 0, "magnetic_order": "none"}, "notes_on_the_results": {"notes": ["Two bands meet at the valence top, to within 5 meV.", "The remaining notes are on the crystal's structure and ground state.", "The ground state's band edges weren't searched for again with spin–orbit coupling, so its gap with that may be too wide."]}, "run_times": {"this_property": ["r²SCAN single point with band energies, 5 runs (34 atoms, 32 k-points): from 12 s (bands at 28 k-points) to 67 s (bands at 320 k-points) on 16 vCPUs (AMD EPYC), summing to 3.0 min.", "r²SCAN single point with band energies (34 atoms, 32 k-points, bands at 1 k-point): 15 s on 4 vCPUs (AMD EPYC).", "BoltzTraP2, band interpolation and Boltzmann transport (34 atoms, 14 bands, 305 irreducible k-points): 6 s on 4 vCPUs (AMD EPYC).", "Together these used 50 vCPU-minutes."]}}